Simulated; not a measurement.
{"formula": "Ca2V2O7", "space_group": "C2/m", "property": "point defect", "of": {"defect": "Mo on V's site"}, "method": {"name": "HSE06 supercell at one k-point, with the atoms held where r²SCAN left them after a search in PBEsol, and corrected for its size", "program": "VASP 6.6.1, with our DFT code for the band gap and the permittivities, and pydefect 0.10.1 for the correction"}, "notes": ["Charges from +1 to −1 were calculated, in a supercell of 66 atoms whose images lie 9.9 Å apart. There, at one mean-value k-point, away from Γ, VASP relaxed eleven defect structures with PBEsol, and then, with r²SCAN, the best at each charge that the defect held. A relaxation stops, often at its first step in the second functional, once it is predicted to gain under 4 meV more in the first or 8 meV in the second, and that gain is counted. One that runs out of steps may have up to 50 meV left. The size correction (after Kumagai and Oba) uses a static permittivity of 8.1 to 10.2 by axis.", "Where Mo has a partly filled d or f shell, its levels are less sure, since its structures and spins come from semilocal functionals, and a hybrid too can misplace such a shell.", "Each charge's spin was chosen at a k-point that splits degenerate levels, and in PBEsol unless another came close there, so a higher one may be the true one. Only the nearest neighbours are listed, so longer bonds may be left out.", "The remaining notes are on the crystal's structure and ground state.", "In our tests on thirteen oxides of pentavalent V, the gap in r²SCAN was from 13% narrower than the measured one to 30% wider, and more often wider."], "caution": "Some of these results are doubtful; see the notes after them.", "values": {"host_band_gap_eV": 4.78, "stable_charges": [1, 0, -1], "transition_levels": [{"charges": "+1/0", "above_valence_band_eV": 3.84, "below_conduction_band_eV": 0.94}, {"charges": "0/-1", "above_valence_band_eV": 3.89, "below_conduction_band_eV": 0.89}]}, "structure": {"cell": {"a": 7.221, "b": 9.262, "c": 4.951, "beta": 102.31}, "sites": [["Ca", "4g", 0, 0.3054, 0], ["V", "4i", 0.225, 0, 0.4105], ["O", "2c", 0, 0, 0.5], ["O", "4i", 0.3864, 0, 0.7123], ["O", "8j", 0.2408, 0.1503, 0.2227]], "relaxed_in": "r²SCAN", "starting_structure": "a calculated one from the Alexandria database"}, "ground_state": {"method": "r²SCAN", "program": "our DFT code", "energy_above_hull_meV_per_atom": 0, "magnetic_order": "none"}, "notes_on_the_results": {"notes": ["VASP then ran HSE06 on three of the defect's structures and on the perfect cell, with the atoms held. Those are the states that were stable in r²SCAN or might become so, with any other spin that lay lowest in PBEsol but that neither of the two could hold, and the hybrid hasn't tested any other charge. The valence-band top is the perfect cell's highest level, moved by r²SCAN's step from its k-point to the true top, and the gap of 4.8 eV is HSE06's by our DFT code.", "As the Fermi level rises through the gap, the defect's charge goes from +1 to 0, then −1. (+1/0) lies 3.84 eV above the valence-band top and 0.94 eV below the conduction-band bottom. (0/−1) lies 3.89 eV above the valence-band top and 0.89 eV below the conduction-band bottom.", "Counting from the valence-band top, the study from r²SCAN's energies, in the same gap, has (+1/0) at 3.74 eV; (0/−1) at 4.12 eV.", "At a charge of +1, it has 4 O at 1.75 to 1.82 Å, where V had 4 O at 1.69 to 1.77 Å. At a charge of 0, with one unpaired electron and 63% of the atoms' spin on one Mo, it has 4 O at 1.78 to 1.87 Å, where V had 4 O at 1.69 to 1.77 Å. At a charge of −1, with two unpaired electrons and 77% of the atoms' spin on one V and one Mo, it has 4 O at 1.79 to 1.92 Å, where V had 4 O at 1.69 to 1.77 Å, and lies 0.3 Å off the site.", "At a charge of −1, HSE06 leaves a force of 1.7 eV/Å, net of any in the perfect cell, on an atom, so that state might gain up to some tenths of an eV by relaxing.", "The charge 0 is stable by only 0.03 eV, which is within this method's error, so it may not be stable at all. In the study in r²SCAN, the last electron at a charge of −1 is bound hardly more deeply, if at all, than one that traps itself in the perfect crystal, which gains 0.57 eV with its self-interaction avoided. So it may belong or pass to the host, and that charge may not be stable. In such a compound of V, HSE06's gap may be too wide as well as too narrow, and the levels' depths err with it."], "on_the_method": {"known_error": "Twenty donors' levels were 0.13 eV from measured ones on average, but the eight deeper than 0.1 eV were 0.3 off and the worst 1.2."}}, "run_times": {"this_property": ["Our DFT code, r²SCAN single point (11 atoms, 60 k-points): 8 s on 4 vCPUs (AMD EPYC).", "Our DFT code, HSE06 single point with band energies (11 atoms, 36 k-points, bands at 4 k-points): 43 s on 16 vCPUs (AMD EPYC).", "Our DFT code, r²SCAN single point with band energies (11 atoms, 135 k-points, bands at 4 k-points): 10 s on 4 vCPUs (AMD EPYC).", "Our DFT code, r²SCAN DFPT Γ-point phonons, permittivity and Born charges with their ground state (11 atoms, 60 k-points, further k-points of its own for the field's response): 19 s on 16 vCPUs (AMD EPYC).", "pydefect, finite-size charge corrections, 13 runs: 2 to 4 s each on 4 vCPUs (Intel Xeon), summing to 32 s.", "Its runs, timed or not, include those on the perfect crystal, and the semilocal search for the defect's structures."]}}